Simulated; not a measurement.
{"formula": "Mg2GaVO6", "space_group": "R3", "property": "large polarons", "method": {"name": "r²SCAN, by Fröhlich's model and Feynman's solution of it, from the band masses, the Born charges and the vibrations at Γ", "program": "dft", "known_error": "In our tests on six simple semiconductors and halides, the electrons' coupling lay within 20% of the value that follows from measurements in five (listed by Devreese, arXiv:cond-mat/0004497) and was half of it in CuCl (whose measured phonon we took from memory), and holes, edges of d or f bands and compounds of Pb, Bi or Po weren't tested."}, "notes": ["Masses are in electron masses, at the polar phonons' energy from each band edge, and α is the Fröhlich coupling. The model leaves out short-range forces, which can trap a carrier whatever its α.", "Here k is in the reciprocal vectors of the cell that is given.", "The remaining notes are on the crystal's structure and ground state.", "In our tests on thirteen oxides of pentavalent V, the gap in r²SCAN was from 13% narrower than the measured one to 30% wider, and more often wider."], "caution": "Some of these results are doubtful; see the notes after them.", "structure": {"cell": {"a": 5.047, "c": 13.56}, "sites": [["Mg", "3a", 0, 0, 0], ["Mg", "3a", 0, 0, 0.4943], ["Ga", "3a", 0, 0, 0.7234], ["V", "3a", 0, 0, 0.21], ["O", "9b", 0.0047, 0.3748, 0.9326], ["O", "9b", 0.0438, 0.682, 0.77]], "relaxed_in": "r²SCAN", "starting_structure": "a calculated one from the Alexandria database"}, "values": {"electron_frohlich_coupling": 3.41, "electron_polaron_binding_meV": 247, "electron_polaron_mass_m_e": null, "hole_frohlich_coupling": 4.23, "hole_polaron_binding_meV": 304, "hole_polaron_mass_m_e": null, "mean_longitudinal_polar_phonon_meV": 70}, "ground_state": {"method": "r²SCAN", "program": "dft", "energy_above_hull_meV_per_atom": 101, "magnetic_order": "none"}, "notes_on_the_results": {"notes": ["ε∞ is 4.75 and ε₀ is 19.9, and 1/ε∞ − 1/ε₀, as a mean over directions, is 0.159. The longitudinal polar modes that screen most lie between 24 and 102 meV. One mean stands for them only roughly.", "Electrons, at the zone-boundary point k = (0, 0, 1.5): the conductivity mass is 2.4, and α uses ⟨√m⟩² = 2.1. Summed over the polar modes, α is 3.41, and with a mean phonon of 69 meV the length √(ħ/2mω) is 5.1 Å. The polaron is bound by 247 meV, and its mass is 5.1. So heavy a carrier, with so short a length, may really be a small polaron, which this model doesn't describe. Another valley at the zone-boundary point k = (0, 0.5, 1), 0.08 eV further from the gap, is left out. By another interpolation of the bands, summed over the whole zone with any other valleys, the conductivity mass is about 2.8 instead, so the polaron's mass counts as no value.", "Holes, at a point near k = (0, 0, 0.87): the conductivity mass is 2.8, and α uses ⟨√m⟩² = 3.1. Summed over the polar modes, α is 4.23, and with a mean phonon of 68 meV the length √(ħ/2mω) is 4.3 Å. The polaron is bound by 304 meV, and its mass is 10. With the band's anisotropy, the coupling adds to the polaron's mass, to first order, as α = 5.23 would in a round band. By direction and band, the masses run from about 1.8 to 18 or more, so one mass stands for them only roughly. So heavy a carrier, with so short a length, may really be a small polaron, which this model doesn't describe. The band is no ellipsoid, and by a rough estimate its warping could change the polaron's mass by over a fifth. So the polaron's mass counts as no value.", "Each band within 0.12 eV of an edge is calculated out to 0.4 Å⁻¹ from it, and interpolated smoothly between the calculated directions. The conductivity mass is from the carriers' mean squared speed in those bands, by Boltzmann's weights. Their kT is set to two fifths of the phonons' energy, so that a parabolic band's current would be carried at that energy.", "For the coupling and the range of masses, a band is taken as a parabola in each direction, which understates α and the polaron's mass where it flattens further out. Where it doesn't reach the phonons' energy, the parabola is fitted where it comes nearest to that, and is rough. In the coupling, a split-off band counts by its Boltzmann factor at 300 K, or is left out if it's over 0.04 eV away and flat in some direction. A polaron's mass is the conductivity mass times the factor that Feynman's whole solution gives for the ellipsoid that best fits its band.", "The stiffness against its softest strain is too small, or too uncertain, to tell whether the structure is mechanically stable."]}, "run_times": {"this_property": ["r²SCAN DFPT Γ-point phonons, permittivity and Born charges with their ground state (10 atoms, 162 k-points, further k-points of its own for the field's response): 33 s on 16 vCPUs (Intel Xeon).", "r²SCAN single point with band energies, 6 runs (10 atoms, 98 k-points): from 6 s (bands at 7 k-points) to 28 s (bands at 134 k-points) on 4 vCPUs (Intel Xeon), summing to 74 s.", "Together these used 14 vCPU-minutes."]}}